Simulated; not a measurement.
{"formula": "LaMn6GaGe5", "space_group": "Amm2", "property": "electric field gradients and quadrupole couplings", "method": {"name": "r²SCAN", "program": "dft", "known_error": "In our tests on 74 crystals, none a known magnet or with a U, 83 quadrupole couplings lay typically 10% from the measured ones, but small ones can be far off, and in four salts with nearly degenerate d orbitals Fe's Mössbauer splittings were mostly 1.6 to 3 times too large."}, "notes": ["The gradients are for atoms at rest. Vzz is the tensor's principal value of largest size. A coupling is the size of eQVzz/h, for the isotope's tabulated quadrupole moment Q (Stone, IAEA, INDC(NDS)-0833, 2021). A site's number counts its element's sites in the structure's order.", "The gradients are those of the magnetic state, whose order, uneven filling of the orbitals or slight distortion can give a site a gradient or an asymmetry that the structure's symmetry forbids. Where it makes a site's atoms differ, the largest is given. An NQR line leaves out the hyperfine field of that order, which would split it.", "The remaining notes are on the crystal's structure and ground state.", "r²SCAN can give a metal moments that are too large, or that the real one lacks, and can choose the wrong order.", "r²SCAN's large moments on Mn made several metals' volumes over 5% too large in our tests."], "caution": "Some of these results are doubtful; see the notes after them.", "values": {"sites": {"La": {"Vzz_1e21_V_per_m2": 1.71, "asymmetry": 0.89, "isotope": "139La", "quadrupole_coupling_size_MHz": 8.5, "highest_NQR_line_MHz": 1.67}, "Mn1": {"Vzz_1e21_V_per_m2": -3.5, "asymmetry": 0.52, "isotope": "55Mn", "quadrupole_coupling_size_MHz": 27.9, "highest_NQR_line_MHz": 7.99}, "Mn2": {"Vzz_1e21_V_per_m2": -4.67, "asymmetry": 0.23, "isotope": "55Mn", "quadrupole_coupling_size_MHz": 37.3, "highest_NQR_line_MHz": 11.1}, "Ga": {"Vzz_1e21_V_per_m2": -13.2, "asymmetry": 0.23, "Vzz_axis": "along a", "isotope": "69Ga", "quadrupole_coupling_size_MHz": 54.7, "highest_NQR_line_MHz": 27.6}, "Ge1": {"Vzz_1e21_V_per_m2": -7.27, "asymmetry": 0.75, "isotope": "73Ge", "quadrupole_coupling_size_MHz": 34.5, "highest_NQR_line_MHz": 5.48}, "Ge2": {"Vzz_1e21_V_per_m2": -6.61, "asymmetry": 0.84, "isotope": "73Ge", "quadrupole_coupling_size_MHz": 31.3, "highest_NQR_line_MHz": 4.91}, "Ge3": {"Vzz_1e21_V_per_m2": -12.9, "asymmetry": 0.15, "isotope": "73Ge", "quadrupole_coupling_size_MHz": 60.9, "highest_NQR_line_MHz": 10.1}, "Ge4": {"Vzz_1e21_V_per_m2": -8.09, "asymmetry": 0.52, "isotope": "73Ge", "quadrupole_coupling_size_MHz": 38.3, "highest_NQR_line_MHz": 6.24}}}, "structure": {"cell": {"a": 8.263, "b": 5.488, "c": 9.503}, "sites": [["La", "2a", 0, 0, 0], ["Mn", "4c", 0.2593, 0, 0.4984], ["Mn", "8f", 0.2487, 0.2494, 0.2503], ["Ga", "2b", 0.5, 0, 0.6765], ["Ge", "2a", 0, 0, 0.3348], ["Ge", "2a", 0, 0, 0.6621], ["Ge", "2b", 0.5, 0, 0.3227], ["Ge", "4c", 0.3519, 0, 0.0029]], "relaxed_in": "r²SCAN", "starting_structure": "a calculated one, made by putting other elements into a structure from the Materials Project or the Crystallography Open Database and relaxing it with the learned potential PET-OMat"}, "ground_state": {"method": "r²SCAN", "program": "dft", "energy_above_hull_meV_per_atom": 100, "magnetic_order": "antiferromagnetic"}, "notes_on_the_results": {"notes": ["By Löwdin's projections, Ga's p orbital along the axis of Vzz holds 1.03 electrons, and the two across it 0.70 each on average. These counts move charge from anions to cations, so they compare only between sites with like neighbours, and to about 0.03 electron. In our tests such counts followed large changes of a gradient, but not always those of about 10%.", "At La, Mn1, Mn2, Ge1, Ge2, Ge3 and Ge4, a coarser mesh of k-points may change the gradient by up to a quarter, or by 0.04 × 10²¹ V/m² where it is small.", "Where the asymmetry is near 1, Vzz's sign and axis say little.", "The remaining notes are on the crystal's structure and ground state.", "The crystal's relaxation began in space group P-6m2 with 13 atoms in the primitive cell, and didn't keep that symmetry.", "A non-collinear magnetic order, of which none was calculated, is likely to be lower."]}, "run_times": {"this_property": ["r²SCAN single point with electric field gradients, 2 runs (26 atoms, spin-polarised): 2.8 min (144 k-points) and 3.9 min (224 k-points) on 16 vCPUs (AMD EPYC).", "r²SCAN single point (26 atoms, 224 k-points, spin-polarised): 5.5 min on 16 vCPUs (Intel Xeon).", "Together these used 3.3 vCPU-hours."]}}